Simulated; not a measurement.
{"formula": "Mg2PtO4", "space_group": "Imma", "property": "elastic stiffness", "method": {"name": "r²SCAN, from the stresses under strains of about 1% with the atoms relaxed, at 0 K", "program": "dft", "known_error": "In our tests of r²SCAN on semiconductors and insulators without moments, the bulk modulus was typically 6% from the measured one (167 crystals), and the shear modulus 4%, mostly too high (57)."}, "notes": ["The constants are the independent ones, in Voigt's notation, with x along a and y in the plane of a and b.", "The first three moduli are a polycrystal's, as Hill's means of Reuss's and Voigt's bounds, and they give the sound speeds and the Debye temperature. The hydrostatic bulk modulus is a single crystal's, in the limit of zero pressure. The minimum conductivity is Cahill's estimate of what vibrations alone would carry in the same solid fully disordered, at high temperature, and isn't the crystal's.", "An elastically stable crystal can still have unstable vibrations.", "The values leave out spin–orbit coupling.", "The remaining notes are on the crystal's structure and ground state.", "In our tests on compounds of Rh, Ir, Pd, Pt or Au with oxygen or a halogen, the gap in r²SCAN was typically 30 to 50% narrower than HSE06's, which may itself be too wide."], "caution": "The crystal's structure or ground state is in some doubt; see the notes after the results.", "structure": {"cell": {"a": 5.935, "b": 6.128, "c": 8.518}, "sites": [["Mg", "4c", 0.25, 0.25, 0.25], ["Mg", "4e", 0, 0.25, 0.6426], ["Pt", "4a", 0, 0, 0], ["O", "8h", 0, 0.0203, 0.238], ["O", "8i", 0.2254, 0.25, 0.0021]], "relaxed_in": "r²SCAN", "starting_structure": "a calculated one from the Materials Project"}, "values": {"bulk_modulus_GPa": 156, "shear_modulus_GPa": 62.9, "young_modulus_GPa": 166, "poisson_ratio": 0.32, "elastically_stable": true, "elastic_constants_GPa": {"C11": 237, "C12": 86.1, "C13": 117, "C22": 321, "C23": 130, "C33": 196, "C44": 76.6, "C55": 68.8, "C66": 45.0}, "density_g_per_cm3": 6.6, "hydrostatic_bulk_modulus_GPa": 154, "bulk_modulus_bounds_GPa": [154, 158], "shear_modulus_bounds_GPa": [59.6, 66.1], "universal_anisotropy_index": 0.58, "bulk_over_shear_modulus": 2.48, "young_moduli_along_x_y_z_GPa": [167, 234, 112], "linear_compressibilities_along_x_y_z_per_TPa": [2.34, 1.34, 2.81], "longitudinal_sound_speed_km_per_s": 6.03, "transverse_sound_speed_km_per_s": 3.09, "mean_sound_speed_km_per_s": 3.46, "debye_temperature_K": 462, "minimum_lattice_thermal_conductivity_W_per_m_K": 1.4}, "ground_state": {"method": "r²SCAN", "program": "dft", "energy_above_hull_meV_per_atom": 11, "magnetic_order": "none"}, "notes_on_the_results": {"notes": ["The remaining notes are on the crystal's structure and ground state.", "The crystal lies 11 meV per atom above another structure of this formula, one built by analogy with a form of Mg₂TiO₄, in space group C2."]}, "run_times": {"this_property": ["r²SCAN relaxation in a fixed cell for the elastic constants, 3 runs (14 atoms, 5×5×5 k-mesh): from 7 s (2 steps) to 11 s (4 steps) on 16 vCPUs (AMD EPYC), summing to 29 s.", "r²SCAN relaxation in a fixed cell for the elastic constants, 4 runs (14 atoms, 5×5×5 k-mesh): from 16 s to 26 s (both of those: 4 steps) on 4 vCPUs, summing to 84 s.", "Together these used 13 vCPU-minutes."]}}